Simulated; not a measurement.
{"formula": "La2Ag4ZnAl3", "space_group": "P-4m2", "property": "Bader charges", "method": {"name": "r²SCAN, with Bader's analysis of the density", "program": "our DFT code", "known_error": "In our tests on over 100 crystals, our DFT code's and VASP's mean charges of an element differed by 0.01 e in the median, and by about 0.3 e at most, in perchlorates, where our DFT code's match a calculation with all the electrons."}, "notes": ["Sites are numbered by element in the order of the structure's list, and are given only where an element's atoms differ by 0.05 e or more.", "A Bader charge is not an oxidation state: in a salt it's usually smaller, and in an alloy it also counts how the atoms share the space.", "Our own script averages the atoms' charges, and gives any maximum of the density on a bond between two like atoms of a non-metal or metalloid to those atoms.", "Electrons between the atoms, as in an electride, count as an atom's unless the density has a maximum there."], "values": {"mean_charges_e": {"La": 1.54, "Ag": -1.45, "Zn": -0.02, "Al": 0.91}, "charges_of_unlike_sites_e": {"Ag1": -1.29, "Ag2": -1.3, "Ag3": -1.6}, "mean_basin_volumes_Å3": {"La": 23.6, "Ag": 26.9, "Zn": 17.2, "Al": 13.7}}, "structure": {"cell": {"a": 4.504, "c": 10.509}, "sites": [["La", "2g", 0, 0.5, 0.251], ["Ag", "1a", 0, 0, 0], ["Ag", "1b", 0.5, 0.5, 0], ["Ag", "2g", 0, 0.5, 0.6273], ["Zn", "1c", 0.5, 0.5, 0.5], ["Al", "1d", 0, 0, 0.5], ["Al", "2g", 0, 0.5, 0.8696]], "relaxed_in": "r²SCAN", "starting_structure": "a calculated one from the Alexandria database"}, "ground_state": {"method": "r²SCAN", "program": "our DFT code", "energy_above_hull_meV_per_atom": 51, "magnetic_order": "none"}, "run_times": {"this_property": ["Our DFT code, r²SCAN single point with Bader charges (10 atoms, 432 k-points): 38 s on 4 vCPUs (AMD EPYC)."]}}